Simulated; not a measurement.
{"formula": "RbCoRuF6", "space_group": "P-1", "property": "magnetic ordering temperature, exchange couplings and magnons", "method": {"name": "r²SCAN+U (U = 2.3 eV on Co) fit to collinear orders' energies, with a classical Monte Carlo", "program": "The DFT code and UppASD 6.0.2", "known_error": "On oxides and fluorides with a U it was mostly too low, and came within a quarter of the measured ordering temperature for 7 of 9 in our first test but only 1 of 11 in a second, where it gave 0.1 to 2 times the measured one, and it was far too high for a ferromagnetic iodide."}, "notes": ["These values belong to the calculated collinear order, which may well not be the real one, and another order would have others.", "The couplings are from the energies of collinear orders, with the relaxed crystal held. 25 runs were made, in cells of up to 36 atoms. The k-meshes have 32 to 64 points.", "The Curie–Weiss temperature is much rougher than an ordering temperature, and can have the wrong sign where couplings compete.", "A coupling's neighbours are the number of such pairs that an atom of its first site has, on average.", "With a U the couplings and magnons may still be too strong. Classical spins order too low, which can hide that in the temperature.", "An element's sites are numbered as they come in the structure.", "The remaining notes are on the crystal's structure and ground state.", "r²SCAN+U can choose the wrong magnetic order, or give one to a crystal that really has none.", "With a U, an order of the d orbitals can distort a crystal far more than it really does."], "caution": "Some of these results are doubtful; see the notes after them.", "structure": {"cell": {"a": 7.302, "b": 7.332, "c": 7.336, "alpha": 60.49, "beta": 60.74, "gamma": 60.54}, "sites": [["Rb", "2i", 0.3741, 0.3726, 0.3655], ["Co", "1a", 0, 0, 0], ["Co", "1d", 0.5, 0, 0], ["Ru", "1b", 0, 0, 0.5], ["Ru", "1c", 0, 0.5, 0], ["F", "2i", 0.0584, 0.6662, 0.099], ["F", "2i", 0.0629, 0.0961, 0.6654], ["F", "2i", 0.103, 0.6703, 0.671], ["F", "2i", 0.3212, 0.923, 0.9297], ["F", "2i", 0.321, 0.9295, 0.3296], ["F", "2i", 0.3215, 0.3302, 0.9326]], "relaxed_in": "r²SCAN+U (U = 2.3 eV on Co)", "starting_structure": "a calculated one from the Alexandria database"}, "values": {"curie_temperature_K": null, "mean_field_temperature_K": null, "curie_weiss_temperature_K": -36, "model_keeps_the_order": null, "magnon_bandwidth_meV": null, "mean_spins_with_what_they_induce_μB": {"Co1": 3.0, "Co2": 3.0, "Ru2": 1.0, "Ru1": 1.0}, "chief_couplings": [{"pair": "Co1–Co2", "distance_Å": 3.65, "neighbours": 2, "spins": "opposed", "J_meV": -3.13}, {"pair": "Co1–Ru2", "distance_Å": 3.67, "neighbours": 2, "spins": "parallel", "J_meV": -0.88}, {"pair": "Co1–Ru1", "distance_Å": 3.67, "neighbours": 2, "spins": "parallel", "J_meV": -1.08}, {"pair": "Co2–Ru2", "distance_Å": 3.69, "neighbours": 2, "spins": "opposed", "J_meV": -2.61}, {"pair": "Ru2–Ru1", "distance_Å": 3.69, "neighbours": 2, "spins": "parallel", "J_meV": -0.53}, {"pair": "Co2–Ru1", "distance_Å": 3.7, "neighbours": 2, "spins": "opposed", "J_meV": -1.33}]}, "ground_state": {"method": "r²SCAN+U", "program": "dft", "energy_above_hull_meV_per_atom": 52, "magnetic_order": "ferrimagnetic", "kind_of_order_is_decided_in_this_method": false}, "notes_on_the_results": {"notes": ["They are fitted to E = −Σ J e·e over pairs of unit vectors, so a positive J favours parallel spins. There are 7 couplings, out to 6.3 Å, which take in those of longer bonds. Of the couplings, 1 is too small to tell from none, and taken as none. The fit has no separate term for one bond within that reach, at 6.32 Å, so its coupling is either missing or taken in by others. The fit misses the energies by 0.16 meV per spin, where those energies span 7.7 meV per spin. So large a misfit could hide weak couplings that matter, so the results are rough.", "All of one atom's couplings add up to: Co1 +2.34, Co2 +14.1, Ru2 +2.37, Ru1 −0.57 meV. In such a sum each counts as positive where it favours this order. In the model, parallel spins lie 7.1 meV per spin above this order, with the structure held.", "Cooled in UppASD, the model ends in a spiral or canted state, 0.29 meV per spin below this order. That gain is 11.4% of the cooled state's energy. In that state the Co1–Ru1 pairs at 3.67 Å that are parallel in this order have a mean cosine of −0.78, and the Co2–Ru1 pairs at 3.70 Å that are opposed in this order have a mean cosine of +0.59. The gain is under twice what the fit misses its own energies by, so it doesn't show which state is really lower.", "In a classical Monte Carlo (UppASD) the cooled state orders at 5.3 K, against 28 K in mean field. Since that state isn't the collinear order that was calculated, neither of its temperatures is given as a value. In a ferrimagnet the Curie–Weiss temperature describes only the susceptibility far above the transition, and says little about the transition itself.", "With the same couplings, quantum spins that all had one S would have mean-field and Curie–Weiss temperatures (S + 1)/S times as large as these classical ones. But the model's moments differ in size, and if the real spins do too, no such factor holds.", "The remaining notes are on the crystal's structure and ground state.", "The crystal's relaxation began in space group Imma with 18 atoms in the primitive cell, and didn't keep that symmetry.", "The magnetic order is undecided, since the lowest states are too close to rank with confidence.", "The gap depends on the order: in r²SCAN+U and on the same k-points, another state, with opposed spins and no net moment, has a gap that is 0.09 eV wider.", "The crystal has moments on Ru, which has no U, and in our tests on such compounds the gap in r²SCAN+U was typically a third of HSE06's.", "The ground state leaves out spin–orbit coupling, which is strong on Ru, and can change or remove the moments, and with them the order and any gap."]}, "run_times": {"this_property": ["r²SCAN+U single point, 25 runs (spin-polarised): from 11 s (18 atoms, 4×4×4 k-mesh) to 1.7 min (36 atoms, 32 k-points) on 16 vCPUs, summing to 22 min.", "UppASD, classical Heisenberg Monte Carlo temperature scan with the model's ground state (4 spins and 12 couplings per cell, supercells of some thousands of spins): 38 s on 16 vCPUs (AMD EPYC).", "Together these used 6.2 vCPU-hours."]}}